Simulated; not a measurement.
{"formula": "LaNi3", "space_group": "R-3m", "property": "relaxed structure and formation energy", "method": {"name": "r²SCAN", "program": "dft", "known_error": "On magnetic metals in our tests, it missed measured formation enthalpies by 0.08 eV per atom and volumes by 2% on average. Its competing phases and elements may have used one too. Put on one zero, their energies agreed within 0.13 meV per atom in nine of ten, but about one magnetic run in fifty ended in another state."}, "notes": ["A learned potential took the relaxation's first steps, and DFT finished it. No distortion of lower symmetry was looked for, except any that an order of spins or orbitals brings, so the crystal may be unstable against one.", "The hull is built from a list of measured and predicted phases of these elements, in the same method. Most of those were relaxed by a learned potential and then loosely by DFT, which in a few left the potential's cell as it was.", "In our tests the cohesive energies of 22 transition metals missed by 0.4 eV per atom on average, and a compound carries its elements' errors in proportion.", "The states at the Fermi level are averaged over about 0.1 eV.", "A label such as La1 counts that element's sites, in the structure's order.", "The formation energy is relative to double hcp La and ferromagnetic fcc Ni."], "caution": "Some of these results are doubtful; see the notes after them.", "structure": {"cell": {"a": 5.013, "c": 24.851}, "sites": [["La", "3a", 0, 0, 0], ["La", "6c", 0, 0, 0.1378], ["Ni", "3b", 0, 0, 0.5], ["Ni", "6c", 0, 0, 0.3324], ["Ni", "18h", 0.1674, 0.8326, 0.2533]], "relaxed_in": "r²SCAN", "before_relaxation": {"source": "a measured one from the Crystallography Open Database", "space_group": "R-3m", "cell": {"a": 5.086, "c": 25.01}, "sites": [["La", "3a", 0, 0, 0], ["La", "6c", 0, 0, 0.143], ["Ni", "3b", 0, 0, 0.5], ["Ni", "6c", 0, 0, 0.3333], ["Ni", "18h", 0.1667, 0.8333, 0.25]]}}, "values": {"formation_energy_eV_per_atom": -0.257, "energy_above_hull_meV_per_atom": 7, "cohesive_energy_eV_per_atom": 4.73, "band_gap_eV": 0.0, "states_at_fermi_level_per_eV_per_atom": 0.97, "unenhanced_sommerfeld_coefficient_mJ_per_K2_per_mol_of_atoms": 2.28, "density_g_per_cm3": 8.7, "volume_Å3_per_atom": 15.02, "magnetic_order": "ferromagnetic", "kind_of_order_is_decided_in_this_method": false, "net_moment_μB_per_formula_unit": 0.29, "dimensions_of_bonding": 3, "is_polar": false, "nearest_neighbours_Å": {"Ni–Ni": 2.45, "La–Ni": 2.89}, "neighbours": {"La1": "18 Ni (6 at 2.89 and 12 at 3.20 Å) and 2 La at 3.43 Å", "La2": "12 Ni (6 at 2.89, 3 at 2.98 and 3 at 3.22 Å) and 4 La (3 at 3.23 and 1 at 3.43 Å)", "Ni1": "6 Ni at 2.59 Å and 6 La at 2.98 Å [icosahedron]", "Ni2": "9 Ni (3 at 2.45, 3 at 2.47 and 3 at 2.89 Å) and 3 La at 2.89 Å", "Ni3": "7 Ni at 2.45 to 2.59 Å and 5 La (2 at 2.89, 2 at 3.20 and 1 at 3.22 Å) [icosahedron]"}, "lowest_mixture_of_other_formulas": [{"formula": "La2Ni7", "space_group": "P6_3/mmc", "share_of_atoms": 0.662, "formation_energy_eV_per_atom": -0.257, "structure_is_from": "the Materials Project"}, {"formula": "La7Ni16", "space_group": "I-42m", "share_of_atoms": 0.338, "formation_energy_eV_per_atom": -0.278, "structure_is_from": "the Materials Project"}], "energy_above_that_mixture_meV_per_atom": 7}, "measured": ["Measured at an unlisted temperature: a = 5.086 Å and c = 25.010 Å (Virkar and Raman, Journal of the Less-Common Metals 18, 59, 1969; COD 1539220). The relaxed volume is 3.5% smaller. In the measured cell, the relaxed fractional coordinates put every atom within 0.13 Å of its measured place.", "Measured: formation enthalpy -84.1 kJ/mol, or -0.218 eV/atom.", "Measured: formation enthalpy -84.1 kJ/mol.", "Measured: volume 15.56 Å³/atom (diffraction)."], "notes_on_the_results": {"notes": ["Another structure of this formula, one built by analogy with a form of CeNi₃, in space group P6_3/mmc, lies 1 meV per atom above the crystal, which counts as a tie, and has nearly the same volume.", "The relaxed crystal is itself among the listed phases, one from the Materials Project, and the Materials Project or the COD lists a sample in its space group.", "The magnetic order is undecided, since the lowest states are too close to rank with confidence. DFT often gives a metal weak moments that the real one lacks, so this one's may not be real."]}, "run_times": {"relaxation_and_ground_state": ["r²SCAN single point, 5 runs (12 atoms): from 9 s (256 k-points, light settings) to 47 s (256 k-points, spin-polarised, light settings) on 4 vCPUs (AMD EPYC), summing to 1.9 min.", "r²SCAN single point, 9 runs (spin-polarised): from 16 s to 58 s (both of those: 24 atoms, 128 k-points, light settings) on 16 vCPUs (AMD EPYC), summing to 5.3 min.", "r²SCAN relaxation, 2 runs (12 atoms, 256 k-points): 7 s (4 steps) and 19 s (spin-polarised, 5 steps) on 16 vCPUs (AMD EPYC).", "r²SCAN single point with band energies (12 atoms, 512 k-points, bands at 150 k-points, spin-polarised): 24 s on 16 vCPUs (AMD EPYC).", "Together these used 1.8 vCPU-hours."]}}